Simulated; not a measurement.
{"formula": "Mn6O5F7", "space_group": "Amm2", "property": "orbital make-up of the electronic states", "method": {"name": "r²SCAN+U (U = 1.7 eV on Mn), with Löwdin's projections of the states", "program": "our DFT code", "known_error": "In our tests on eleven compounds of Cr to Ni, VASP's U, which acts on other orbitals than our DFT code's, gave the d states 1 to 9 points more of the valence edge, in one made the lowest empty state another band's, and moved the d states' centre up by up to 0.4 eV and the anion's p down by up to 0.6 in the five where those were compared, while another choice of orbitals often changes a share by 10 to 60% of itself."}, "notes": ["Our DFT code projects the states on free atoms' orbitals, made orthogonal by Löwdin's method, and our own script averages over energy, so counts and shares are approximate.", "A shell's centre is the mean energy of the middle 80% of its filled states, over all its element's atoms, and its marks are the means around their 10% and 90% points. Its count includes its share of the bonds, so a formally empty shell has one too.", "What a shell has below the lowest energy that is counted, as in the 2s bands of N, O and F, is left out, so its count can be short.", "Energies are from the Fermi level, and states are counted down to −12 eV. A shell may have gaps between its marks, so its centre is a mean and needn't be a level. Weight in a distant band can pull a mark far out, and the centre too.", "The U lowers the filled states of the shell that it acts on and raises the empty ones, so these figures depend on its size.", "Densities of states are of both spins, and are converged to about 5%, except beside narrow peaks and in dips. Those at the Fermi level are averaged over about 0.1 eV, so beside a steep edge they take in its tail.", "The rest of the states lies in shells that aren't named, such as most elements' outer s, or in no orbital, as between the atoms. Most metals' empty p shells aren't projected on, so their neighbours' counts and shares take in part of that weight.", "The remaining notes are on the crystal's structure and ground state.", "r²SCAN+U can choose the wrong magnetic order, or give one to a crystal that really has none."], "caution": "The crystal's structure or ground state is in some doubt; see the notes after the results.", "structure": {"cell": {"a": 9.193, "b": 7.145, "c": 6.257}, "sites": [["Mn", "2a", 0, 0, 0], ["Mn", "2b", 0.5, 0, 0.471], ["Mn", "4c", 0.1762, 0, 0.4695], ["Mn", "4c", 0.3351, 0, 0.9705], ["O", "2a", 0, 0, 0.2923], ["O", "4c", 0.3355, 0, 0.6689], ["O", "4c", 0.3367, 0, 0.2715], ["F", "2a", 0, 0, 0.6831], ["F", "4e", 0.5, 0.1879, 0.97], ["F", "8f", 0.1644, 0.1894, 0.9776]], "relaxed_in": "r²SCAN+U (U = 1.7 eV on Mn)", "starting_structure": "a calculated one from the Materials Project"}, "values": {"filled_shells": {"Mn 3d": {"electrons_per_atom": 4.9, "centre_eV": -4.13, "lower_mark_eV": -6.8, "upper_mark_eV": -1.6}, "O 2p": {"electrons_per_atom": 5.1, "centre_eV": -3.82, "lower_mark_eV": -6.4, "upper_mark_eV": -1.5}, "F 2p": {"electrons_per_atom": 5.7, "centre_eV": -5.8, "lower_mark_eV": -7.4, "upper_mark_eV": -3.5}}, "states_at_the_fermi_level_per_eV_per_atom": 0.11, "mean_states_per_eV_per_atom_in_ranges_from_the_fermi_level": {"−1.5 to 0 eV": 0.22, "−0.3 to 0 eV": 0.084, "0 to 0.3 eV": 0.11, "0 to 1.5 eV": 0.14}, "shares_at_the_fermi_level_percent": {"Mn 3d": 61, "O 2p": 23, "F 2p": 9, "the rest": 7}, "states_at_the_fermi_level_per_eV_per_atom_of_its_element": {"Mn 3d": 0.21, "O 2p": 0.093, "F 2p": 0.025}}, "ground_state": {"method": "r²SCAN+U", "program": "our DFT code", "energy_above_hull_meV_per_atom": 38, "magnetic_order": "antiferromagnetic", "kind_of_order_is_decided_in_this_method": false}, "notes_on_the_results": {"notes": ["Within 1.5 eV of the Fermi level the density of states, per eV and atom and averaged over about 0.1 eV, is highest (0.71) at −1.45 eV. It stays above half of that from −2.48 to −1.23 eV, which reaches beyond those 1.5 eV. Within 1.5 eV of the Fermi level it is lowest (0.044) at −0.40 eV.", "The remaining notes are on the crystal's structure and ground state.", "The magnetic order is undecided, since the lowest states are too close to rank with confidence.", "The electrons with a U may settle in several states, and this is the lowest that a search found in this cell.", "The crystal comes out as a metal with its U, which suits insulators: a U favours moments, and an order of charges or orbitals that would open a gap can be missed."]}, "run_times": {"this_property": ["Our DFT code, r²SCAN+U single point with density of states (36 atoms, 120 k-points, 693-point k-mesh for the density of states, spin-polarised): 5.9 min on 16 vCPUs (AMD EPYC)."]}}